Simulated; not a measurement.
{"formula": "BaSi(PO4)2", "space_group": "C2/m", "property": "Seebeck coefficient against doping and temperature", "of": {"carriers": "holes"}, "method": {"name": "Boltzmann equation at a constant relaxation time, on HSE06's bands with spin–orbit coupling, as our own script fitted them to its levels and r²SCAN's", "program": "The DFT code and BoltzTraP2 26.3.1"}, "notes": ["BoltzTraP2 interpolated the bands from 271 k-points that symmetry leaves distinct, and misses further points near the edges by about 1 meV.", "Each mass is that of one parabolic band with as many holes and the same conductivity or Seebeck coefficient.", "While one sign of carrier conducts, the coefficient depends on how the relaxation time changes with energy, and not on its length. The second set of values has scattering in proportion to the density of states, which in doped crystals missed measurements by more, nearly always falling short, and sometimes had the wrong sign.", "Doping only moves the Fermi level in the static crystal's bands, which is crude at 10²¹ per cm³. Phonon drag and polarons are left out, and whether the crystal can be so doped or so heated isn't calculated.", "The remaining notes are on the crystal's structure and ground state.", "The gap in r²SCAN is typically 20 to 30% too narrow, by our tests."], "caution": "Some of these results are doubtful; see the notes after them.", "values": {"net_doping_per_cm3": [1e+18, 1e+19, 1e+20, 1e+21], "seebeck_coefficient_microvolt_per_K": {"300 K": [687, 489, 294, 110], "600 K": [752, 554, 356, 159], "900 K": [782, 583, 385, 186]}, "seebeck_coefficient_with_scattering_by_density_of_states_microvolt_per_K": {"300 K": [627, 430, 242, 100], "600 K": [734, 536, 340, 158], "900 K": [775, 577, 379, 184]}, "seebeck_coefficient_by_axis_microvolt_per_K": {"best conducting": {"300 K": [691, 493, 298, 116], "600 K": [760, 562, 364, 167], "900 K": [789, 590, 392, 192]}, "second": {"300 K": [681, 482, 286, 92], "600 K": [727, 528, 329, 125], "900 K": [751, 552, 354, 152]}, "third": {"300 K": [663, 465, 271, 96], "600 K": [738, 540, 342, 152], "900 K": [795, 598, 400, 213]}}, "conductivity_over_relaxation_time_1e18_per_ohm_m_s": {"300 K": [0.013, 0.13, 1.3, 12], "600 K": [0.011, 0.11, 1.1, 11], "900 K": [0.01, 0.1, 1.0, 9.8]}, "conductivity_over_relaxation_time_by_axis_1e18_per_ohm_m_s": {"best conducting": {"300 K": [0.028, 0.28, 2.8, 26], "600 K": [0.026, 0.26, 2.6, 25], "900 K": [0.024, 0.24, 2.4, 24]}, "second": {"300 K": [0.0095, 0.095, 0.95, 8.3], "600 K": [0.0075, 0.075, 0.74, 6.4], "900 K": [0.0059, 0.059, 0.58, 5.1]}, "third": {"300 K": [0.0014, 0.014, 0.14, 1.1], "600 K": [0.0011, 0.011, 0.11, 0.93], "900 K": [0.00096, 0.0096, 0.096, 0.9]}}, "fermi_level_below_the_valence_band_top_eV": {"300 K": [-0.14, -0.08, -0.02, 0.07], "600 K": [-0.33, -0.22, -0.09, 0.05], "900 K": [-0.55, -0.37, -0.19, 0.02]}, "conductivity_mass_in_electron_masses": {"300 K": [2.2, 2.2, 2.2, 2.4], "600 K": [2.5, 2.5, 2.5, 2.6], "900 K": [2.7, 2.7, 2.7, 2.9]}, "seebeck_mass_in_electron_masses": {"300 K": [4.5, 4.5, 4.5, 4.0], "600 K": [3.7, 3.7, 3.7, 3.3], "900 K": [3.1, 3.1, 3.1, 2.8]}, "highest_power_factor_over_relaxation_time_1e10_W_per_m_K2_s": {"300 K": 17, "600 K": 28, "900 K": 34}, "doping_at_that_power_factor_per_cm3": {"300 K": 5e+20, "600 K": 8e+20, "900 K": 1e+21}, "seebeck_coefficient_at_that_power_factor_microvolt_per_K": {"300 K": 163, "600 K": 178, "900 K": 186}, "gap_of_these_bands_eV": 7.4}, "structure": {"cell": {"a": 7.902, "b": 4.974, "c": 7.658, "beta": 94.73}, "sites": [["Ba", "2a", 0, 0, 0], ["Si", "2c", 0, 0, 0.5], ["P", "4i", 0.3658, 0, 0.6909], ["O", "4i", 0.2171, 0, 0.5524], ["O", "4i", 0.3203, 0, 0.8793], ["O", "8j", 0.0233, 0.2478, 0.3348]], "relaxed_in": "r²SCAN", "starting_structure": "a calculated one from the Open Quantum Materials Database"}, "ground_state": {"method": "r²SCAN", "program": "dft", "energy_above_hull_meV_per_atom": 0, "magnetic_order": "none"}, "notes_on_the_results": {"notes": ["The bands are r²SCAN's, corrected by a fit to HSE06's own levels at 58 k-points. Near the edges the fit misses a point that is left out of it by about 1 meV, on average.", "The bands have a gap of 7.40 eV, against a gap of 6.22 eV in r²SCAN with spin–orbit coupling.", "Within 0.3 eV of their top, the valence bands have maxima at the zone-boundary point k = (0, 0, 0.5) (one valley), at the zone-boundary point k = (1, 0, 0) (one valley, 0.03 eV lower) and at Γ (one valley, 0.29 eV lower). Here k is in the reciprocal axes of the conventional cell. Valleys with a barrier of under 15 meV between them count as one.", "The values without an axis are for grains of all orientations side by side. In so low a symmetry the axes are the conductivity's principal ones, which are found anew at each doping and temperature. It can conduct under 5% as well along the third as it does at best, so the coefficient there is of little use.", "The highest power factor is sought among the dopings of 10¹⁷ to 10²¹ per cm³ that give the coefficient the carriers' own sign, and leave the Fermi level within 0.5 eV of the gap. At 900 K it is still rising at one of those limits."], "on_the_method": {"known_error": "In our only tests with gaps over 1 eV in r²SCAN, on three oxides and TiCoSb, whose gaps reach 2.2 eV, it fell short of all 14 measured coefficients, typically by a third."}}, "run_times": {"this_property": ["r²SCAN+SOC single point with band energies, 5 runs (12 atoms, 64 k-points): from 8 s (bands at 17 k-points) to 30 s (bands at 170 k-points) on 16 vCPUs (AMD EPYC), summing to 81 s.", "Gaussian-process model of a hybrid's correction to the bands, 3 runs: 1 s each on 4 vCPUs (Intel Xeon), summing to 3 s.", "HSE06+SOC single point with band energies, 2 runs (12 atoms, 36 k-points, light settings): 71 s (bands at 20 k-points) and 78 s (bands at 25 k-points) on 16 vCPUs (AMD EPYC).", "BoltzTraP2, band interpolation and Boltzmann transport (12 atoms, 8 bands, 271 irreducible k-points): 5 s on 4 vCPUs (Intel Xeon).", "BoltzTraP2, band interpolation and search for valleys (12 atoms, 8 bands, 271 irreducible k-points): 3 s on 4 vCPUs (Intel Xeon).", "Together these used 62 vCPU-minutes."]}}